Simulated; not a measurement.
{"formula": "Zr5AlSn2", "space_group": "I4/mcm", "property": "Mössbauer parameters", "of": {"nucleus": "119Sn"}, "method": {"name": "r²SCAN", "program": "dft", "known_error": "In our tests its isomer shifts missed 27 measured ones by 0.12 mm/s on average, and its splittings were typically a quarter off, and too large for tin(II)."}, "notes": ["The parameters are for atoms at rest. Velocities are for the γ ray of 23.87 keV. The splitting has the sign of eQVzz, for the excited level's tabulated quadrupole moment Q of −132 mb (Stone, IAEA, INDC(NDS)-0833, 2021).", "The hyperfine field rests on the calculated magnetic order, leaves out its orbital and dipolar parts, and isn't given as a value. At Sb in Pd₂MnSb it was 15% too large (Phys. Rev. C 13, OSTI 7362589).", "The isomer shift is against CaSnO₃ or SnO₂, from the density at the nucleus by a straight line that is fitted to the measured shifts of 27 sites. How well it ranks similar crystals hasn't been tested.", "Spin–orbit coupling is left out, which can move the gradients at and beside Sn. In our tests it moved some heavy elements' by next to nothing, and Bi's in Bi₂Se₃ by over half.", "The gradients are those of the magnetic state, whose order, uneven filling of the orbitals or slight distortion can give a site a gradient or an asymmetry that the structure's symmetry forbids.", "Where the asymmetry is near 1, the signs and Vzz's axis say little."], "caution": "The crystal's structure or ground state is in some doubt; see the notes after the results.", "structure": {"cell": {"a": 11.233, "c": 5.537}, "sites": [["Zr", "4b", 0, 0.5, 0.25], ["Zr", "16k", 0.077, 0.2146, 0], ["Al", "4a", 0, 0, 0.25], ["Sn", "8h", 0.1637, 0.6637, 0]], "relaxed_in": "r²SCAN", "starting_structure": "a calculated one from the Materials Cloud three-dimensional crystals database, as copied in the data set Massive Atomic Diversity"}, "values": {"sites": {"Sn": {"isomer_shift_mm_per_s": 1.66, "quadrupole_splitting_mm_per_s": -0.95, "Vzz_1e21_V_per_m2": 10.1, "asymmetry": 0.92, "Vzz_axis": "along c", "contact_hyperfine_field_T": null}}}, "ground_state": {"method": "r²SCAN", "program": "dft", "energy_above_hull_meV_per_atom": 0, "magnetic_order": "ferromagnetic", "kind_of_order_is_decided_in_this_method": false}, "notes_on_the_results": {"notes": ["At Sn the calculation gives a contact hyperfine field of −2.6 T, counted as positive along the crystal's net spin moment.", "By Löwdin's projections, Sn's valence shell holds 1.33 s and 3.21 p electrons, of which the p orbital along the axis of Vzz holds 1.04 electrons, and the two across it 1.09 each on average. These counts move charge from anions to cations, so they compare only between sites with like neighbours, and to about 0.03 electron. In our tests an imbalance of under 0.2 electron followed the gradient poorly. In a few test crystals an s electron was worth about +3.6 mm/s of shift, and a p electron −0.4.", "The remaining notes are on the crystal's structure and ground state.", "The magnetic order is undecided, since the lowest states are too close to rank with confidence. DFT often gives a metal weak moments that the real one lacks, so this one's may not be real."]}, "run_times": {"this_property": ["r²SCAN single point with electric field gradients, 2 runs (16 atoms, spin-polarised): 46 s (320 k-points) and 75 s (648 k-points) on 16 vCPUs (AMD EPYC).", "r²SCAN single point (16 atoms, 320 k-points, spin-polarised): 51 s on 16 vCPUs (AMD EPYC).", "Together these used 46 vCPU-minutes."]}}